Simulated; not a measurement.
{"formula": "ScIr4ZnGa2", "space_group": "P4/mmm", "property": "optical response and colour of a metal", "method": {"name": "r²SCAN", "program": "dft", "known_error": "In our tests on 21 metals, its reflectance near 633 nm missed the measured one by 4 percentage points in the median, but by 19 to 28 in copper, TiN and AuAl₂, and in an earlier test by 38 in VN."}, "notes": ["The spectrum is that of independent particles, without local fields or spin–orbit coupling. The free electrons' damping isn't calculated, but taken as 0.1 eV. The transitions between bands are smeared by 0.1 eV, and their lifetimes, which would smooth peaks and dips, are left out.", "A reflectance is a flat surface's at normal incidence, and the colour is that of its mirror reflection in daylight. They and ε are means over polarisations. The film is free-standing and has that mean ε, and the sunlight is AM1.5G. The sphere is far smaller than the wavelength, and a value for a range is a mean over photon energy. The dip is the lowest clear local minimum from 390 to 750 nm, and its place is only rough.", "The lowest plasmon is taken as the first energy at which ε₁ rises through zero with an ε₂ under 2, or under 5 if that zero is sharp. The strongest peak of energy loss can lie far higher. Over 8 eV ε₁ often grazes zero, so the plasmon can be many eV wide, and another zero could have counted. Its energy hasn't been tested against measurement."], "values": {"unscreened_plasma_energy_of_free_electrons_eV": 4.83, "polarisation_of_plasmon_and_onset": "none, as they are those of the mean ε", "lowest_plasmon_eV": 19.59, "interband_onset_eV": null, "reflectance_percent": {"450 nm": 52, "550 nm": 47, "633 nm": 44, "650 nm": 44}, "permittivity_at_633_nm": {"ε1": 9.7, "ε2": 15}, "dip_in_reflectance": {"wavelength_nm": 630, "reflectance_percent": 44}, "interband_ε2": {"0.5 eV": 20, "0.75 eV": 20, "1 eV": 15, "1.25 eV": 17, "1.5 eV": 16, "2 eV": 15, "3 eV": 15, "5 eV": 11}, "colour_CIELAB": {"L*": 74, "a*": -2, "b*": -5, "C*": 5}, "sunlight_absorbed_by_an_opaque_piece_percent": 49, "daylight_through_a_10_nm_film_percent": 24, "width_of_hyperbolic_range_eV": 0.0, "absorption_of_a_small_sphere_in_water_um2_per_um3": {"400 to 700 nm": 11, "700 to 1350 nm": 6.8}, "mean_interband_ε2_from_800_to_2500_nm": 17}, "structure": {"cell": {"a": 4.313, "c": 6.144}, "sites": [["Sc", "1a", 0, 0, 0], ["Ir", "4i", 0, 0.5, 0.26], ["Zn", "1d", 0.5, 0.5, 0.5], ["Ga", "1b", 0, 0, 0.5], ["Ga", "1c", 0.5, 0.5, 0]], "relaxed_in": "r²SCAN", "starting_structure": "a calculated one from the Open Quantum Materials Database"}, "ground_state": {"method": "r²SCAN", "program": "dft", "energy_above_hull_meV_per_atom": 0, "magnetic_order": "none"}, "notes_on_the_results": {"notes": ["The free electrons' plasma energy is 4.83 eV (4.8 across c and 4.9 along c). The mean ε₁ first rises through zero at 1.06 eV, but with an ε₂ of 17 that is too damped to count as a plasmon. The lowest zero that is sharp, or has little loss, is the plasmon at 19.59 eV.", "Up to 8 eV, the mean ε₂ of the transitions between bands has local peaks of 22 at 2.6 eV and 15 at 3.7 eV. It is already over 1 at 0.3 eV, the lowest energy that is looked at, so no onset is given. A clear window, in which it stays under 1 just above the plasmon, is looked for only where the plasmon lies under 5 eV.", "At 633 nm, depending on the polarisation, it reflects 45% across c and 41% along c, a contrast of 5 points by the unrounded values.", "Between 0.5 and 5 eV, a small sphere of it in water absorbs with its most prominent peak at 3.10 eV, where its cross-section for each volume is 21 μm² per μm³ and ε is 2.5 + 12i for the polarisation that absorbs most. By 5 eV that cross-section has risen further, to 43. The sphere's plasmon needs ε₁ near −3.5 and a small ε₂.", "From 4.86 eV to 5.79 eV, ε₁ is negative for one polarisation and positive for another, and that is the widest of several such stretches. But to count as hyperbolic it has to be larger in size than ε₂ in both, and no such range is 0.05 eV wide. Within that stretch it comes nearest at 5.32 eV, where ε is −1.1 + 10i across c and 1.4 + 10i along c."]}, "run_times": {"this_property": ["r²SCAN single point with independent-particle optics (8 atoms, 490 k-points, 61 empty bands): 23 min on 4 vCPUs (AMD EPYC)."]}}